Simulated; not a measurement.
{"formula": "Cu2HgSiSe2S2", "space_group": "C2", "property": "Seebeck coefficient against doping and temperature", "of": {"carriers": "holes"}, "method": {"name": "Boltzmann equation at a constant relaxation time, on r²SCAN's bands with spin–orbit coupling", "program": "The DFT code and BoltzTraP2 26.3.1", "known_error": "In our tests on 18 doped crystals with gaps under 1 eV in r²SCAN, it missed 76 measured coefficients by 24 μV/K in the median, and nine in ten by under 100."}, "notes": ["BoltzTraP2 interpolated the bands from 433 k-points that symmetry leaves distinct, and misses further points near the edges by about 3 meV.", "The undoped values hang on the gap, and the coefficient above all on the assumption that electrons and holes have the same relaxation time. At 300 K they hold only for a perfect crystal, since a real one's defects can outnumber so few carriers.", "Each mass is that of one parabolic band with as many holes and the same conductivity or Seebeck coefficient. Those are of the holes alone, and count the undoped crystal's own among them.", "The values without an axis are for grains of all orientations side by side. In so low a symmetry the axes are the conductivity's principal ones, which are found anew at each doping and temperature.", "While one sign of carrier conducts, the coefficient depends on how the relaxation time changes with energy, and not on its length. The second set of values has scattering in proportion to the density of states, which in doped crystals missed measurements by more, nearly always falling short, and sometimes had the wrong sign.", "Doping only moves the Fermi level in the static crystal's bands, which is crude at 10²¹ per cm³. Phonon drag and polarons are left out, and whether the crystal can be so doped or so heated isn't calculated.", "The remaining notes are on the crystal's structure and ground state.", "r²SCAN puts Cu's and Ag's filled d levels too high, so such a compound's gap is typically 0.6 to 1.1 eV too narrow, and can close."], "caution": "Some of these results are doubtful; see the notes after them.", "structure": {"cell": {"a": 11.9, "b": 5.605, "c": 5.613, "beta": 117.3}, "sites": [["Cu", "4c", 0.2502, 0, 0.2799], ["Hg", "2a", 0, 0.506, 0], ["Si", "2b", 0, 0.0208, 0.5], ["Se", "4c", 0.1362, 0.79, 0.8533], ["S", "4c", 0.1277, 0.2273, 0.4072]], "relaxed_in": "r²SCAN", "starting_structure": "a calculated one from the Open Quantum Materials Database"}, "values": {"net_doping_per_cm3": [1e+18, 1e+19, 1e+20, 1e+21], "seebeck_coefficient_microvolt_per_K": {"300 K": [530, 338, 181, 93], "600 K": [229, 489, 310, 158], "900 K": [-151, 181, 371, 198]}, "seebeck_coefficient_with_scattering_by_density_of_states_microvolt_per_K": {"300 K": [415, 224, 75, 15], "600 K": [-407, 119, 174, 55], "900 K": [-226, -286, 13, 94]}, "seebeck_coefficient_by_axis_microvolt_per_K": {"best conducting": {"300 K": [502, 310, 155, 74], "600 K": [284, 456, 276, 163], "900 K": [-158, 196, 348, 201]}, "second": {"300 K": [559, 365, 196, 100], "600 K": [229, 504, 323, 139], "900 K": [-148, 181, 377, 188]}, "third": {"300 K": [631, 436, 257, 114], "600 K": [122, 548, 367, 177], "900 K": [-144, 159, 399, 210]}}, "conductivity_over_relaxation_time_1e18_per_ohm_m_s": {"300 K": [0.039, 0.38, 3.3, 26], "600 K": [0.05, 0.28, 2.7, 23], "900 K": [0.5, 0.41, 2.2, 19]}, "conductivity_over_relaxation_time_by_axis_1e18_per_ohm_m_s": {"best conducting": {"300 K": [0.072, 0.69, 5.3, 30], "600 K": [0.064, 0.39, 3.6, 26], "900 K": [0.56, 0.47, 2.6, 22]}, "second": {"300 K": [0.034, 0.34, 3.3, 29], "600 K": [0.053, 0.29, 2.9, 26], "900 K": [0.56, 0.45, 2.4, 22]}, "third": {"300 K": [0.01, 0.1, 1.2, 18], "600 K": [0.033, 0.15, 1.5, 16], "900 K": [0.38, 0.3, 1.5, 14]}}, "undoped_seebeck_coefficient_microvolt_per_K": {"300 K": -490, "600 K": -246, "900 K": -176}, "undoped_seebeck_coefficient_with_scattering_by_density_of_states_microvolt_per_K": {"300 K": -726, "600 K": -346, "900 K": -216}, "undoped_seebeck_coefficient_by_axis_microvolt_per_K": {"best conducting": {"300 K": -330, "600 K": -212, "900 K": -184}, "second": {"300 K": -537, "600 K": -252, "900 K": -176}, "third": {"300 K": -684, "600 K": -287, "900 K": -166}}, "undoped_conductivity_over_relaxation_time_1e18_per_ohm_m_s": {"300 K": 0.00029, "600 K": 0.068, "900 K": 0.54}, "undoped_conductivity_over_relaxation_time_by_axis_1e18_per_ohm_m_s": {"best conducting": {"300 K": 0.00036, "600 K": 0.076, "900 K": 0.61}, "second": {"300 K": 0.0003, "600 K": 0.073, "900 K": 0.6}, "third": {"300 K": 0.00022, "600 K": 0.054, "900 K": 0.42}}, "undoped_carriers_of_each_sign_per_cm3": {"300 K": 1200000000000000.0, "600 K": 3.5e+17, "900 K": 3.5e+18}, "fermi_level_below_the_valence_band_top_eV": {"300 K": [-0.09, -0.03, 0.05, 0.17], "600 K": [-0.26, -0.14, -0.02, 0.14], "900 K": [-0.36, -0.28, -0.11, 0.09]}, "conductivity_mass_in_electron_masses": {"300 K": [0.73, 0.75, 0.86, 1.1], "600 K": [1.0, 1.0, 1.1, 1.2], "900 K": [1.3, 1.3, 1.3, 1.5]}, "seebeck_mass_in_electron_masses": {"300 K": [1.3, 1.4, 1.8, 3.3], "600 K": [2.4, 2.4, 2.6, 3.3], "900 K": [2.9, 2.9, 2.9, 3.2]}, "highest_power_factor_over_relaxation_time_1e10_W_per_m_K2_s": {"300 K": 22, "600 K": 56, "900 K": 76}, "doping_at_that_power_factor_per_cm3": {"300 K": 1e+21, "600 K": 1e+21, "900 K": 1e+21}, "seebeck_coefficient_at_that_power_factor_microvolt_per_K": {"300 K": 93, "600 K": 158, "900 K": 198}, "with_a_coefficient_of_at_least_100_microvolt_per_K": {"highest_power_factor_over_relaxation_time_1e10_W_per_m_K2_s": {"300 K": 20}, "doping_at_that_power_factor_per_cm3": {"300 K": 8e+20}, "seebeck_coefficient_at_that_power_factor_microvolt_per_K": {"300 K": 100}}, "gap_of_these_bands_eV": 0.44}, "ground_state": {"method": "r²SCAN", "program": "dft", "energy_above_hull_meV_per_atom": 21, "magnetic_order": "none"}, "notes_on_the_results": {"notes": ["The undoped crystal's own electrons and holes change the coefficient by 10 μV/K or more up to 10¹⁸ per cm³ at 600 K and up to 10¹⁹ at 900 K, and the second set's often at heavier doping and lower temperature too. Those values, of which some even have their sign reversed, hang on the gap, and on giving electrons and holes the same relaxation time. r²SCAN usually makes a gap too narrow. HSE06 gives these bands a gap of 1.19 eV.", "The bands have a gap of 0.44 eV, against a gap of 0.44 eV without spin–orbit coupling.", "Within 0.3 eV of their top, the valence bands have maxima at Γ (one valley), at Γ (one valley, 0.07 eV lower), at Γ (one valley, 0.12 eV lower), at the zone-boundary point k = (0.5, 0.5, −0.5) (one valley, in one spin–orbit branch, 0.18 eV lower) and further off at other points. Here k is in the reciprocal axes of the conventional cell. Valleys with a barrier of under 15 meV between them count as one. Where the coupling parts the spins, a valley that is named for a point may lie beside it.", "The highest power factor is sought among the dopings of 10¹⁷ to 10²¹ per cm³ that give the coefficient the carriers' own sign, and leave the Fermi level within 0.5 eV of the gap. At 300, 600 and 900 K it is still rising at one of those limits. At 300 K its coefficient is under 100 μV/K in size, so the carriers' own conduction of heat would leave a poor thermoelectric."]}, "run_times": {"this_property": ["r²SCAN+SOC single point with band energies, 4 runs (8 atoms, 120 k-points): from 16 s (bands at 18 k-points) to 53 s (bands at 213 k-points) on 16 vCPUs (AMD EPYC), summing to 2.4 min.", "BoltzTraP2, band interpolation and Boltzmann transport (8 atoms, 12 bands, 433 irreducible k-points): 27 s on 4 vCPUs (Intel Xeon).", "BoltzTraP2, band interpolation and search for valleys (8 atoms, 12 bands, 433 irreducible k-points): 26 s on 4 vCPUs (Intel Xeon).", "Together these used 41 vCPU-minutes."]}}